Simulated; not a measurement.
{"formula": "Bi2S3", "space_group": "Pnma", "property": "point defect", "of": {"defect": "S on Bi's site", "site": ["Bi", "4c", 0.0133, 0.25, 0.1743]}, "method": {"name": "r²SCAN+rVV10 supercell at one k-point, searched from several starting structures in PBEsol, corrected for its size, and set against HSE06's band edges", "program": "VASP 6.6.1, with our DFT code for the band edges and the permittivity, and pydefect 0.10.1 for the correction", "known_error": "This sort of defect wasn't checked systematically, but donors' levels deeper than 0.1 eV were 0.4 eV from measured ones on average, and anion vacancies' 0.6 eV; formation energies were 0.5 eV off for Schottky and Frenkel pairs, nearly all in halides, and a like calculation of neutral oxygen vacancies was 0.8 eV off."}, "notes": ["The remaining notes are on the crystal's structure and ground state.", "Without spin–orbit coupling, the gap in r²SCAN+rVV10 of a compound of Pb, Bi or Po can be far wider than the real one, as it is in PbTe and Bi₂Te₃.", "With spin–orbit coupling a gap in r²SCAN+rVV10 is usually too narrow, so it needn't be nearer the real one than the gap without."], "caution": "Some of these results are doubtful; see the notes after them.", "structure": {"cell": {"a": 11.361, "b": 3.987, "c": 11.076}, "sites": [["Bi", "4c", 0.0133, 0.25, 0.1743], ["Bi", "4c", 0.3393, 0.25, 0.9672], ["S", "4c", 0.0491, 0.25, 0.6286], ["S", "4c", 0.2141, 0.25, 0.3067], ["S", "4c", 0.3784, 0.25, 0.5572]], "relaxed_in": "r²SCAN+rVV10", "starting_structure": "a measured one from the Crystallography Open Database"}, "values": {"host_band_gap_eV": 1.99, "stable_charges": [1, -1], "transition_levels": [{"charges": "+1/-1", "above_valence_band_eV": 0.95, "below_conduction_band_eV": 1.04}], "formation_energy_with_fermi_level_at_valence_band_top_eV": {"+1": 0.05, "0": 1.22, "-1": 1.94}, "formation_energy_with_fermi_level_in_mid_gap_eV": 0.95, "growth_for_these_energies": {"favours_the_defect": "most", "chemical_potentials_from_elements_at_0_K_eV": {"S": 0.0, "Bi": -1.14}, "in_equilibrium_with": ["elemental S"]}, "opposite_growth": {"chemical_potentials_from_elements_at_0_K_eV": {"S": -0.76, "Bi": 0.0}, "in_equilibrium_with": ["elemental Bi"], "adds_to_formation_energy_eV": 1.89}, "capture_of_a_carrier": {"charge_before": 0, "captures": "hole", "zero_phonon_line_eV": 1.17, "relaxation_energy_eV": 0.78, "mean_phonon_energy_meV": 11, "huang_rhys_factor": 70.3, "classical_barrier_to_nonradiative_capture_eV": 0.05, "emission_peak_if_radiative_eV": null, "emission_width_at_300_K_eV": null}}, "ground_state": {"method": "r²SCAN+rVV10", "program": "our DFT code", "energy_above_hull_meV_per_atom": 0, "magnetic_order": "none"}, "notes_on_the_results": {"notes": ["Charges from +1 to −1 were calculated, in a supercell of 60 atoms whose images lie 11.1 Å apart. There, at one mean-value k-point, away from Γ, VASP relaxed ten defect structures with PBEsol, and then, with r²SCAN+rVV10, the best at each charge that the defect held. A relaxation stops, often at its first step in the second functional, once it is predicted to gain under 4 meV more in the first or 8 meV in the second, and that gain is counted. One that runs out of steps may have up to 50 meV left. The size correction (after Kumagai and Oba) uses a static permittivity of 19 to 95 by axis. Of two sites it is on the one that is lowest at a charge of +1, by 0.04 eV in PBEsol. Its other charges were started only there, and on another site its levels may differ.", "Aligned by the mean electrostatic potential, HSE06's valence-band top lies 0.29 eV below r²SCAN+rVV10's, and its conduction-band bottom 0.09 eV above r²SCAN+rVV10's, whose gap is 1.60 eV with the supercell's settings. These values leave out spin–orbit coupling, which narrows the ground state's gap by 0.47 eV. Unless it is said below, a deep level stays put while those edges move, so its depth changes by that edge's shift.", "The level (+1/−1) takes more than one electron at once (negative U), and there the charge 0 lies 0.23 eV higher.", "At a charge of +1, it has 3 S at 2.07 to 2.10 Å, where Bi had 6 S at 2.68 to 3.04 Å, and lies 0.7 Å off the site. At a charge of −1, it has 2 S at 2.06 to 2.09 Å, where Bi had 6 S at 2.68 to 3.04 Å, and lies 1.2 Å off the site.", "At a charge of 0 the defect can capture a hole from the valence-band top, which frees 1.17 eV. The atoms then move, by 7.8 amu^½ Å in mass-weighted distance, and give 0.78 eV to phonons, so the emission peaks at 0.39 eV. Of that relaxation, 0.10 eV is the correction for the cell's size, mostly for the ions' polarisation beyond it. The motion and its forces are only those within the cell. By the forces that set off that motion, the phonons' mean energy is 11 meV, and so the Huang–Rhys factor is 70. That makes the band 0.22 eV wide at half its height in the cold, and 0.48 eV at 300 K. The two states' parabolas cross 0.05 eV up, which is the classical barrier to capture without light. Any error in HSE06's gap passes into these energies. This capture is at the level (+1/0), 1.17 eV above the valence-band top and 0.81 eV below the conduction-band bottom. That isn't among the levels above, since the state at a charge of 0 misses being stable by 0.23 eV where it comes nearest. In that state, with one unpaired electron and 41% of the atoms' spin on one S, it has 3 S at 2.01 to 3.16 Å, where Bi had 6 S at 2.68 to 3.04 Å, and lies 0.8 Å off the site. Stiff modes rule the phonons' mean energy, so the Huang–Rhys factor is a lower bound. By these energies so much of what the capture frees goes to phonons that it would hardly give light, so its peak and width are only for information. In our tests in GaN, this method's emission peaks were 0.15 to 0.9 eV too low.", "With the Fermi level less than 0.04 eV below the conduction-band bottom its energy is below zero, so it would form until it had pushed the Fermi level back.", "Places off the site weren't searched at a charge of +1, and so small an ion may lie lower at one. Only the nearest neighbours are listed, so longer bonds may be left out.", "The remaining notes are on the crystal's structure and ground state.", "Only estimates put some other structures of this formula higher, so one may still be lower. They rest partly on a stored DFT result in ABINIT's r²SCAN, shifted by a fit to the scale of our DFT code's r²SCAN+rVV10, and partly on a structure that a learned potential relaxed, and DFT didn't."]}, "run_times": {"this_property": ["Our DFT code, r²SCAN single point, 2 runs (20 atoms): 8 s (20 k-points) and 15 s (90 k-points) on 4 vCPUs (AMD EPYC).", "Our DFT code, r²SCAN single point with band energies, 3 runs (20 atoms, 20 k-points): from 5 s (bands at 22 k-points) to 7 s (bands at 44 k-points) on 16 vCPUs (AMD EPYC), summing to 19 s.", "Our DFT code, r²SCAN single point with band energies, 3 runs (20 atoms): from 9 s (20 k-points, bands at 10 k-points) to 18 s (48 k-points, bands at 4 k-points) on 4 vCPUs (AMD EPYC), summing to 36 s.", "Our DFT code, HSE06 single point with band energies (20 atoms, 24 k-points, bands at 5 k-points): 73 s on 32 vCPUs (AMD EPYC).", "Our DFT code, r²SCAN DFPT Γ-point phonons, permittivity and Born charges with their ground state (20 atoms, 32 k-points, 108-point k-mesh for the density and further k-points of its own for the field's response): 1.8 min on 16 vCPUs (AMD EPYC).", "pydefect, finite-size charge corrections, 16 runs: 2 to 4 s each on 4 vCPUs, summing to 36 s.", "Its runs, timed or not, include those on the perfect crystal, and any on an element, but not those behind its hull of competing phases."]}}